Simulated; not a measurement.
{"formula": "CrMo2Te6", "space_group": "C2/m", "property": "electric field gradients and quadrupole couplings", "method": {"name": "r²SCAN+rVV10", "program": "dft", "known_error": "In our tests on 74 crystals, none a known magnet or with a U, 83 quadrupole couplings lay typically 10% from the measured ones, but small ones can be far off, and in four salts with nearly degenerate d orbitals Fe's Mössbauer splittings were mostly 1.6 to 3 times too large."}, "notes": ["The gradients are for atoms at rest. Vzz is the tensor's principal value of largest size. A coupling is the size of eQVzz/h, for the isotope's tabulated quadrupole moment Q (Stone, IAEA, INDC(NDS)-0833, 2021). A site's number counts its element's sites in the structure's order.", "Spin–orbit coupling is left out, which can move the gradients at and beside Te. In our tests it moved some heavy elements' by next to nothing, and Bi's in Bi₂Se₃ by over half.", "The gradients are those of the magnetic state, whose order, uneven filling of the orbitals or slight distortion can give a site a gradient or an asymmetry that the structure's symmetry forbids. Where it makes a site's atoms differ, the largest is given. An NQR line leaves out the hyperfine field of that order, which would split it.", "The remaining notes are on the crystal's structure and ground state.", "r²SCAN+rVV10 can give a metal moments that are too large, or that the real one lacks, and can choose the wrong order."], "caution": "Some of these results are doubtful; see the notes after them.", "values": {"sites": {"Cr": {"Vzz_1e21_V_per_m2": -2.72, "asymmetry": 0.06, "Vzz_axis": "at 46° to its shortest bond (to Te)", "isotope": "53Cr", "quadrupole_coupling_size_MHz": 9.86, "highest_NQR_line_MHz": 4.93}, "Mo": {"Vzz_1e21_V_per_m2": -8.47, "asymmetry": 0.54, "isotope": "95Mo", "quadrupole_coupling_size_MHz": 4.51, "highest_NQR_line_MHz": 1.29}, "Te1": {"Vzz_1e21_V_per_m2": 20.6, "asymmetry": 0.67}, "Te2": {"Vzz_1e21_V_per_m2": -15.8, "asymmetry": 0.35}, "Te3": {"Vzz_1e21_V_per_m2": -12.2, "asymmetry": 0.73}}}, "structure": {"cell": {"a": 14.702, "b": 3.544, "c": 9.223, "beta": 106.63}, "sites": [["Cr", "2a", 0, 0, 0], ["Mo", "4i", 0.3024, 0, 0.6213], ["Te", "4i", 0.0439, 0, 0.3048], ["Te", "4i", 0.3277, 0, 0.3434], ["Te", "4i", 0.3553, 0, 0.9452]], "relaxed_in": "r²SCAN+rVV10", "starting_structure": "a calculated one from the Alexandria database"}, "ground_state": {"method": "r²SCAN+rVV10", "program": "dft", "energy_above_hull_meV_per_atom": 37, "magnetic_order": "antiferromagnetic"}, "notes_on_the_results": {"notes": ["By Löwdin's projections, Cr's d orbitals hold 4.95 electrons, and dxy + dx²−y² − (dxz + dyz)/2 − dz² is −0.05, with z along the axis of Vzz. These counts move charge from anions to cations, so they compare only between sites with like neighbours, and to about 0.03 electron. A positive imbalance makes Vzz more positive, but uneven p orbitals, which aren't counted, often outweigh it.", "At Mo, Te1, Te2 and Te3, a coarser mesh of k-points may change the gradient by up to a quarter, or by 0.04 × 10²¹ V/m² where it is small."]}, "run_times": {"this_property": ["r²SCAN+rVV10 single point with electric field gradients, 2 runs (18 atoms, spin-polarised): 83 s (245 k-points) and 3.8 min (480 k-points) on 16 vCPUs (AMD EPYC).", "r²SCAN+rVV10 single point (18 atoms, 245 k-points, spin-polarised): 2.4 min on 16 vCPUs (AMD EPYC).", "Together these used 2.0 vCPU-hours."]}}